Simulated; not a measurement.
{"formula": "Sc5Zr4N10", "space_group": "C2/m", "property": "orbital make-up of the electronic states", "method": {"name": "r²SCAN, with Löwdin's projections of the states", "program": "our DFT code", "known_error": "In our tests on 61 crystals, our DFT code and VASP agreed within 0.05 eV on a centre and 1 point on a share nine times in ten, but another choice of orbitals often changes a share by 10 to 60% of itself, and typically moves a centre by 0.1 eV, or by 0.3 for an early metal's d and 0.7 for a metal's p."}, "notes": ["Our DFT code projects the states on free atoms' orbitals, made orthogonal by Löwdin's method, and our own script averages over energy, so counts and shares are approximate.", "A shell's centre is the mean energy of the middle 80% of its filled states, over all its element's atoms, and its marks are the means around their 10% and 90% points. Its count includes its share of the bonds, so a formally empty shell has one too.", "What a shell has below the lowest energy that is counted, as in the 2s bands of N, O and F, is left out, so its count can be short.", "Energies are from the Fermi level, and states are counted down to −12 eV. A shell may have gaps between its marks, so its centre is a mean and needn't be a level. Weight in a distant band can pull a mark far out, and the centre too.", "Densities of states are of both spins, and are converged to about 5%, except beside narrow peaks and in dips. Those at the Fermi level are averaged over about 0.1 eV, so beside a steep edge they take in its tail.", "The rest of the states lies in shells that aren't named, such as most elements' outer s, or in no orbital, as between the atoms. Most metals' empty p shells aren't projected on, so their neighbours' counts and shares take in part of that weight.", "The d shell of Sc is wide enough to take in part of the neighbours' states, so its weight in the filled states and at the Fermi level can be too high."], "values": {"filled_shells": {"Sc 3d": {"electrons_per_atom": 1.4, "centre_eV": -3.63, "lower_mark_eV": -5.2, "upper_mark_eV": -1.9}, "Zr 4d": {"electrons_per_atom": 2.1, "centre_eV": -4.09, "lower_mark_eV": -5.5, "upper_mark_eV": -2.1}, "N 2p": {"electrons_per_atom": 4.2, "centre_eV": -3.69, "lower_mark_eV": -5.2, "upper_mark_eV": -2.1}}, "states_at_the_fermi_level_per_eV_per_atom": 0.12, "mean_states_per_eV_per_atom_in_ranges_from_the_fermi_level": {"−1.5 to 0 eV": 0.073, "−0.3 to 0 eV": 0.1, "0 to 0.3 eV": 0.12, "0 to 1.5 eV": 0.2}, "shares_at_the_fermi_level_percent": {"Zr 4d": 44, "Sc 3d": 35, "N 2p": 19, "the rest": 2}, "states_at_the_fermi_level_per_eV_per_atom_of_its_element": {"Sc 3d": 0.16, "Zr 4d": 0.25, "N 2p": 0.043}}, "structure": {"cell": {"a": 10.162, "b": 4.477, "c": 10.151, "beta": 90.08}, "sites": [["Sc", "2a", 0, 0, 0], ["Sc", "4i", 0.302, 0, 0.0963], ["Sc", "4i", 0.3998, 0, 0.7992], ["Zr", "4i", 0.0931, 0, 0.6952], ["Zr", "4i", 0.1999, 0, 0.4029], ["N", "2b", 0, 0.5, 0], ["N", "2c", 0, 0, 0.5], ["N", "4i", 0.0995, 0, 0.2029], ["N", "4i", 0.199, 0, 0.9003], ["N", "4i", 0.2837, 0, 0.6041], ["N", "4i", 0.3939, 0, 0.2875]], "relaxed_in": "r²SCAN", "starting_structure": "a calculated one from the Materials Project"}, "ground_state": {"method": "r²SCAN", "program": "our DFT code", "energy_above_hull_meV_per_atom": 45, "magnetic_order": "none"}, "notes_on_the_results": {"notes": ["Within 1.5 eV of the Fermi level the density of states, per eV and atom and averaged over about 0.1 eV, is highest (0.30) at −1.45 eV. Unaveraged, it is under 0.002, as in a gap or a very light band, from about −1.22 to −0.67 eV."]}, "run_times": {"this_property": ["Our DFT code, r²SCAN single point with density of states (19 atoms, 324 k-points, 1,792-point k-mesh for the density of states): 64 s on 16 vCPUs (AMD EPYC)."]}}